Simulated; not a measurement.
{"film": "amorphous As₂Se₃", "gas": "HF", "bond": "Se–Se", "reaction": "Se–Se + HF → Se–F + H–Se", "method": "Plane-wave PAW DFT in VASP 6.6.1, at Γ, in fixed periodic cells with one molecule and no spin. The learned potential PET-MAD, with D3(BJ), proposed paths from each bond's roomiest sides, chose the bonds that DFT repeats, and chose the optimiser's steps. r²SCAN+rVV10 converged every minimum and saddle on its own forces at 400 eV, and relaxed down both sides of each saddle. Vibrations, and the energies that an outcome or a doubt quotes, are also at those settings. The other energies are single points at those structures, at 600 eV and with harder PAW datasets for most non-metals, in r²SCAN+rVV10, r²SCAN, rev-vdW-DF2 and PBE0-D3(BJ), of which the last three may prefer other structures. The top and the products were also tried as a triplet and with opposed spins, in r²SCAN+rVV10.", "cells": "The film is modelled by 6 periodic cells, with no surface, which were chosen from 10 for a low energy and a wide gap. First a learned NEP potential quenched them from the melt at a median of about 0.5 K/ps under 0.3 GPa, and the learned PET-MAD-S 1.6 annealed those. r²SCAN, in an earlier build of our DFT code, then aged each by keeping whichever of over 100 local disturbances lowered it, and r²SCAN+rVV10 relaxed it to zero stress. This record uses 5 of them, with their atoms relaxed again in VASP.", "atoms_in_a_cell": {"As": 42, "Se": 63}, "check_against_measurements": "These reactions missed our check against the literature, which is thin, and covers only H₂O and H₂ at Si–O, Ge–O, Si–Si and Si–N. With zero-point energies, r²SCAN+rVV10's lowest energies of reaction were 0.5 to 1.6 eV under four measured enthalpies, in silica, a sodium silicate and amorphous silicon, with one sign right. That mean error of 1.1 eV, or 530% of their size, misses both our first mark of 35% and the looser 0.3 eV that replaced it. Looking afterwards, we found each measured value between our lowest and typical ones, so these quickly made cells' most strained bonds are probably weaker than those that such measurements see. Only two of three measured orders were right, as H₂ came out harder to free from silicon than from its nitride. Two barriers met their mark of 25% on average, which says little: H₂'s release from silicon was 36% too high, and SiO₂'s typical barrier for H₂O matched a value that a model only extrapolates from the growth of cracks.", "known_errors": "In 14 such reactions of small molecules, all four functionals put the top too low against CCSD(T), by 0.16 to 0.23 eV on average (12 to 18%). So their agreement doesn't bound the error, and a rate may be 10³ to 10⁴ times too high at 25 °C, though tunnelling would raise the true one. Their energies of reaction were 0.03 to 0.05 eV off (4 to 8%). At 26 bonds in films, none of them a sulphide or selenide, our second DFT code agreed in r²SCAN+rVV10 to about 0.01 eV (1 to 2%). So did a 2×2×2 mesh, but for In₂O₃ and silicon's Si–Si, where it was 0.05 to 0.08 eV higher (3 to 13%). The search can miss the molecule's lowest pose near a bond, which leaves a barrier too low. The rest is by the learned potential. In a cell twice as wide, tops moved by 0.05 eV on average (3%) and products by 0.08 eV (13%), mostly down. The choice of random bonds leaves a typical value unsure by about 0.2 eV (11% of a top, and 27% of an energy of reaction), and a lowest value depends on these cells' few most strained bonds. In eight cases of silicon's compounds with no metal, a search with twice the effort moved no lowest or median top or energy of reaction by over 0.07 eV (7% of their mean size).", "definitions": "The molecule H–Y splits across one of the film's bonds M–X, to give M–Y and X–H. Here M is Se, X is Se, and Y is the molecule's F. Energies over the free gas include the strain of making room in a cell of fixed volume, which a surface would spare, and which can outweigh the bonds' own energies in a dense film or for a large molecule. The molecule reacts alone, inside the film. A second molecule, a surface, a charge or a radical can lower the barrier greatly. Other reactions, as where H goes to an atom that isn't bonded to M, weren't searched, and may be easier or end lower. These products too may lie lower once they have moved further apart. The top is the path's highest saddle, and the barrier counts from the lowest minimum found before it, which is usually the intact molecule near the bond or bound to M. Its way through the film to that minimum isn't included, and may be the slower step. The potential also proposed other forms of the molecule and of the products near the path's two ends, and the ways between those and the path weren't followed. The energy of reaction is that of the products' lowest form found. Where the film relaxed lower once the gas was taken away, energies count from that. Rates are for one bond, by harmonic transition-state theory, with no tunnelling or back reaction. Only the molecule, M, X and X's own H vibrate, none more softly than 60 cm⁻¹. A prefactor goes with the barrier as given, and so holds the zero-point term. The rate at 1 bar is the rate once there times the chance that a molecule is there, in equilibrium with an ideal gas, and free energies have each gas at 1 bar. The film needn't last at these temperatures.", "search": "The cells have 38 such bonds, counting each from both ends. The potential searched 32 at random, and 6 more whose tops or products were their cell's lowest in a quicker look at the rest. At the random ones it found products that didn't last at 24, a saddle at 5, other bonds reacting too or instead at 2 and no path at 1. Those counts aren't DFT's.", "summary_eV": {"the lowest top over the free gas": {"r²SCAN+rVV10": 1.46, "r²SCAN": 1.63, "rev-vdW-DF2": 1.24, "PBE0-D3(BJ)": 1.77, "note": "M and X stay bonded. The path's stretches weren't all joined by saddles' own descents, so it may have a further hump."}, "the barrier at the bond with the lowest top": {"r²SCAN+rVV10": 1.91, "r²SCAN": 1.93, "rev-vdW-DF2": 1.64, "PBE0-D3(BJ)": 2.13, "note": "M and X stay bonded. The path's stretches weren't all joined by saddles' own descents, so it may have a further hump."}, "the lowest energy of reaction": {"r²SCAN+rVV10": 1.03, "r²SCAN": 1.19, "rev-vdW-DF2": 0.86, "PBE0-D3(BJ)": 1.31, "note": "M and X stay bonded."}, "a typical top over the free gas": {"r²SCAN+rVV10": 1.7, "r²SCAN": 1.85, "rev-vdW-DF2": 1.45, "PBE0-D3(BJ)": 2.04, "note": "It's over 3 bonds. The potential found a path of this reaction's own at only 5 of 32 random bonds. M and X stay bonded at 1 of them."}, "a typical barrier": {"r²SCAN+rVV10": 2.08, "r²SCAN": 2.09, "rev-vdW-DF2": 1.78, "PBE0-D3(BJ)": 2.34, "note": "It's over 3 bonds. The potential found a path of this reaction's own at only 5 of 32 random bonds. M and X stay bonded at 1 of them."}, "a typical energy of reaction": {"r²SCAN+rVV10": 1.27, "r²SCAN": 1.43, "rev-vdW-DF2": 1.14, "PBE0-D3(BJ)": 1.49, "note": "It's over 3 bonds. The potential found a path of this reaction's own at only 5 of 32 random bonds. M and X stay bonded at 1 of them."}}, "methods_agree_on": {"the sign of the lowest energy of reaction": true, "the sign of a typical energy of reaction": true, "the order of the bonds' tops": true, "the order of their energies of reaction": true}, "bonds": [{"cell": 2, "atoms_M_and_X": [60, 43], "chosen_for": "a low top", "outcome": "The path has 2 saddles. The barrier counts from another minimum of the molecule's, which lies 0.19 eV under the path's start. M and X stay bonded in the products.", "over_the_free_gas_and_the_bare_film_eV": {"before the top": {"r²SCAN+rVV10": -0.45, "r²SCAN": -0.3, "rev-vdW-DF2": -0.4, "PBE0-D3(BJ)": -0.36}, "top": {"r²SCAN+rVV10": 1.46, "r²SCAN": 1.63, "rev-vdW-DF2": 1.24, "PBE0-D3(BJ)": 1.77}, "products": {"r²SCAN+rVV10": 1.08, "r²SCAN": 1.24, "rev-vdW-DF2": 0.95, "PBE0-D3(BJ)": 1.27}}, "barrier_eV": {"r²SCAN+rVV10": 1.91, "r²SCAN": 1.93, "rev-vdW-DF2": 1.64, "PBE0-D3(BJ)": 2.13}, "r²SCAN+rVV10": {"zero-point_energies_to_add_eV": {"before the top": 0.04, "top": -0.03, "products": -0.01}, "top's_imaginary_wavenumber_with_the_rest_of_the_film_held_per_cm": 26, "each_step's_start,_saddle_and_end_over_the_path's_start,_at_the_search's_settings,_eV": [[0.0, 1.63, 1.15], [1.26, 1.65, 1.29]], "bare_film": {"M's_neighbours_Å": "Se 2.35, As 2.41", "X's_neighbours_Å": "Se 2.35, As 2.42", "angles_at_X_from_M_degrees": [92], "distances_Å": {"M–X": 2.35}, "Bader_charges": {"M": -0.16, "X": -0.16}, "gap_at_Γ_eV": {"r²SCAN+rVV10": 1.42, "PBE0-D3(BJ)": 2.62}}, "before the top": {"distances_Å": {"M–X": 2.36, "M–Y": 3.19, "Y–H": 0.96, "X–H": 3.55}, "Bader_charges": {"M": -0.2, "X": -0.15, "Y": -0.82, "H": 0.72}, "Y's_neighbours_Å": "H 0.96", "gap_at_Γ_eV": {"r²SCAN+rVV10": 1.41, "PBE0-D3(BJ)": 2.6}}, "top": {"distances_Å": {"M–X": 2.43, "M–Y": 2.44, "Y–H": 5.06, "X–H": 1.48}, "Bader_charges": {"M": 0.0, "X": 0.09, "Y": -0.73, "H": -0.01}, "other_bonds_changed": {"made": {"As–F(Y)": 1}}, "gap_at_Γ_eV": {"r²SCAN+rVV10": 0.99, "PBE0-D3(BJ)": 2.13}}, "products": {"distances_Å": {"M–X": 2.75, "M–Y": 1.9, "Y–H": 5.03, "X–H": 1.48}, "Bader_charges": {"M": 0.25, "X": -0.04, "Y": -0.67, "H": -0.02}, "Y's_neighbours_Å": "Se 1.90", "gap_at_Γ_eV": {"r²SCAN+rVV10": 1.37, "PBE0-D3(BJ)": 2.58}}, "atoms_about_M_at_the_top_Å": "Se(M) 0.00 0.00 0.00; Se(X) -0.60 -1.59 1.74; F(Y) 0.23 0.95 -2.24; As 2.40 -0.07 0.60; H(H) -1.99 -1.06 1.84; As -0.97 -2.84 -0.66; As 1.17 -0.44 -3.53; Se 3.01 0.94 -2.90; As -1.96 2.50 -3.33", "rates": {"25 °C": {"log10_prefactor_per_s": 13.5, "log10_rate_once_there_per_s": -18.8, "log10_rate_at_1_bar_per_s": -18.9, "its_range_over_the_methods": [-23.5, -14.7], "free_energy_of_reaction_eV": 1.46}, "400 °C": {"log10_prefactor_per_s": 12.9, "log10_rate_once_there_per_s": -1.4, "log10_rate_at_1_bar_per_s": -4.8, "its_range_over_the_methods": [-7.1, -3.2], "free_energy_of_reaction_eV": 1.97}, "900 °C": {"log10_prefactor_per_s": 12.7, "log10_rate_once_there_per_s": 4.5, "log10_rate_at_1_bar_per_s": -0.1, "its_range_over_the_methods": [-1.4, 0.9], "free_energy_of_reaction_eV": 2.62}}}, "doubts": ["Some of these results are doubtful; see the notes after them."], "notes_on_the_results": {"doubts": ["The path's stretches weren't all joined by saddles' own descents, so it may have a further hump."]}}, {"cell": 3, "atoms_M_and_X": [101, 45], "chosen_for": "being typical", "outcome": "The path has 2 saddles.", "over_the_free_gas_and_the_bare_film_eV": {"before the top": {"r²SCAN+rVV10": -0.52, "r²SCAN": -0.37, "rev-vdW-DF2": -0.43, "PBE0-D3(BJ)": -0.44}, "top": {"r²SCAN+rVV10": 1.83, "r²SCAN": 1.98, "rev-vdW-DF2": 1.63, "PBE0-D3(BJ)": 2.18}, "products": {"r²SCAN+rVV10": 1.42, "r²SCAN": 1.56, "rev-vdW-DF2": 1.33, "PBE0-D3(BJ)": 1.6}}, "barrier_eV": {"r²SCAN+rVV10": 2.35, "r²SCAN": 2.35, "rev-vdW-DF2": 2.07, "PBE0-D3(BJ)": 2.62}, "r²SCAN+rVV10": {"zero-point_energies_to_add_eV": {"before the top": 0.04, "top": -0.03, "products": -0.03}, "top's_imaginary_wavenumber_with_the_rest_of_the_film_held_per_cm": 55, "each_step's_start,_saddle_and_end_over_the_path's_start,_at_the_search's_settings,_eV": [[0.0, 1.28, 0.99], [1.0, 2.3, 1.9]], "bare_film": {"M's_neighbours_Å": "Se 2.33, As 2.49", "X's_neighbours_Å": "Se 2.33, As 2.46", "angles_at_X_from_M_degrees": [103], "distances_Å": {"M–X": 2.33}, "Bader_charges": {"M": -0.19, "X": -0.14}, "gap_at_Γ_eV": {"r²SCAN+rVV10": 1.24, "PBE0-D3(BJ)": 2.4}}, "before the top": {"distances_Å": {"M–X": 2.33, "M–Y": 3.48, "Y–H": 0.97, "X–H": 3.28}, "Bader_charges": {"M": -0.18, "X": -0.13, "Y": -0.81, "H": 0.7}, "Y's_neighbours_Å": "H 0.97", "gap_at_Γ_eV": {"r²SCAN+rVV10": 1.24, "PBE0-D3(BJ)": 2.39}}, "top": {"distances_Å": {"M–X": 3.31, "M–Y": 2.16, "Y–H": 2.58, "X–H": 1.5}, "Bader_charges": {"M": 0.07, "X": -0.08, "Y": -0.69, "H": -0.01}, "gap_at_Γ_eV": {"r²SCAN+rVV10": 1.03, "PBE0-D3(BJ)": 2.2}}, "products": {"distances_Å": {"M–X": 3.29, "M–Y": 1.94, "Y–H": 2.99, "X–H": 1.5}, "Bader_charges": {"M": 0.26, "X": -0.1, "Y": -0.66, "H": -0.02}, "Y's_neighbours_Å": "Se 1.94", "gap_at_Γ_eV": {"r²SCAN+rVV10": 1.28, "PBE0-D3(BJ)": 2.44}}, "atoms_about_M_at_the_top_Å": "Se(M) 0.00 0.00 0.00; F(Y) 1.47 0.51 1.49; As 1.99 -1.44 0.04; Se -0.70 -0.18 -2.38; H(H) 0.32 -1.43 2.74; Se(X) -0.68 -0.42 3.21; Se 2.30 -2.45 2.24; As -1.92 -2.17 4.23", "rates": {"25 °C": {"log10_prefactor_per_s": 13.5, "log10_rate_once_there_per_s": -26.3, "log10_rate_at_1_bar_per_s": -26.3, "its_range_over_the_methods": [-31.0, -21.6], "free_energy_of_reaction_eV": 1.77}, "400 °C": {"log10_prefactor_per_s": 12.8, "log10_rate_once_there_per_s": -4.8, "log10_rate_at_1_bar_per_s": -7.6, "its_range_over_the_methods": [-10.2, -6.1], "free_energy_of_reaction_eV": 2.25}, "900 °C": {"log10_prefactor_per_s": 12.6, "log10_rate_once_there_per_s": 2.5, "log10_rate_at_1_bar_per_s": -1.7, "its_range_over_the_methods": [-3.2, -0.9], "free_energy_of_reaction_eV": 2.87}}}}, {"cell": 4, "atoms_M_and_X": [48, 95], "chosen_for": "a low top, low products and being typical", "outcome": "The path has 2 saddles. The barrier counts from another minimum of the molecule's, which lies 0.45 eV under the path's start. M and X stay bonded in the products.", "over_the_free_gas_and_the_bare_film_eV": {"before the top": {"r²SCAN+rVV10": -0.31, "r²SCAN": -0.16, "rev-vdW-DF2": -0.25, "PBE0-D3(BJ)": -0.22}, "top": {"r²SCAN+rVV10": 1.63, "r²SCAN": 1.79, "rev-vdW-DF2": 1.34, "PBE0-D3(BJ)": 1.98}, "products": {"r²SCAN+rVV10": 1.03, "r²SCAN": 1.19, "rev-vdW-DF2": 0.86, "PBE0-D3(BJ)": 1.31}}, "barrier_eV": {"r²SCAN+rVV10": 1.94, "r²SCAN": 1.95, "rev-vdW-DF2": 1.58, "PBE0-D3(BJ)": 2.2}, "r²SCAN+rVV10": {"zero-point_energies_to_add_eV": {"before the top": 0.04, "top": -0.04, "products": -0.02}, "top's_imaginary_wavenumber_with_the_rest_of_the_film_held_per_cm": 127, "each_step's_start,_saddle_and_end_over_the_path's_start,_at_the_search's_settings,_eV": [[0.0, 0.9, 0.71], [0.71, 1.42, 0.81]], "bare_film": {"M's_neighbours_Å": "Se 2.35, As 2.45", "X's_neighbours_Å": "Se 2.35, As 2.43", "angles_at_X_from_M_degrees": [101], "distances_Å": {"M–X": 2.35}, "Bader_charges": {"M": -0.19, "X": -0.14}, "gap_at_Γ_eV": {"r²SCAN+rVV10": 1.32, "PBE0-D3(BJ)": 2.53}}, "before the top": {"distances_Å": {"M–X": 2.39, "M–Y": 3.99, "Y–H": 0.95, "X–H": 2.23}, "Bader_charges": {"M": -0.21, "X": -0.21, "Y": -0.79, "H": 0.72}, "Y's_neighbours_Å": "H 0.95", "gap_at_Γ_eV": {"r²SCAN+rVV10": 1.28, "PBE0-D3(BJ)": 2.49}}, "top": {"distances_Å": {"M–X": 2.48, "M–Y": 2.3, "Y–H": 4.44, "X–H": 1.49}, "Bader_charges": {"M": 0.04, "X": 0.05, "Y": -0.73, "H": -0.02}, "other_bonds_changed": {"made": {"As–Se": 1}}, "gap_at_Γ_eV": {"r²SCAN+rVV10": 1.21, "PBE0-D3(BJ)": 2.41}}, "products": {"distances_Å": {"M–X": 2.44, "M–Y": 2.29, "Y–H": 5.04, "X–H": 1.49}, "Bader_charges": {"M": 0.02, "X": 0.06, "Y": -0.72, "H": -0.01}, "Y's_neighbours_Å": "As 2.04", "other_bonds_changed": {"made": {"As–F(Y)": 1}}, "gap_at_Γ_eV": {"r²SCAN+rVV10": 1.22, "PBE0-D3(BJ)": 2.41}}, "atoms_about_M_at_the_top_Å": "Se(M) 0.00 0.00 0.00; F(Y) 2.23 0.52 -0.17; Se(X) -2.24 0.58 0.90; As -1.39 -1.72 -1.16; H(H) -1.68 1.83 1.48; As -2.64 -0.83 3.18; Se 3.73 -1.54 1.20; As 3.64 1.70 1.46; Se -1.58 1.07 4.20; Se -2.44 4.19 2.14", "rates": {"25 °C": {"log10_prefactor_per_s": 13.6, "log10_rate_once_there_per_s": -19.2, "log10_rate_at_1_bar_per_s": -21.0, "its_range_over_the_methods": [-26.7, -16.0], "free_energy_of_reaction_eV": 1.41}, "400 °C": {"log10_prefactor_per_s": 12.9, "log10_rate_once_there_per_s": -1.7, "log10_rate_at_1_bar_per_s": -6.0, "its_range_over_the_methods": [-8.5, -3.7], "free_energy_of_reaction_eV": 1.93}, "900 °C": {"log10_prefactor_per_s": 12.6, "log10_rate_once_there_per_s": 4.3, "log10_rate_at_1_bar_per_s": -0.7, "its_range_over_the_methods": [-2.2, 0.6], "free_energy_of_reaction_eV": 2.59}}}}, {"cell": 5, "atoms_M_and_X": [57, 52], "chosen_for": "being typical", "outcome": "The path has one saddle.", "over_the_free_gas_and_the_bare_film_eV": {"before the top": {"r²SCAN+rVV10": -0.32, "r²SCAN": -0.18, "rev-vdW-DF2": -0.31, "PBE0-D3(BJ)": -0.24}, "top": {"r²SCAN+rVV10": 1.64, "r²SCAN": 1.79, "rev-vdW-DF2": 1.37, "PBE0-D3(BJ)": 1.95}, "products": {"r²SCAN+rVV10": 1.37, "r²SCAN": 1.53, "rev-vdW-DF2": 1.22, "PBE0-D3(BJ)": 1.55}}, "barrier_eV": {"r²SCAN+rVV10": 1.96, "r²SCAN": 1.97, "rev-vdW-DF2": 1.68, "PBE0-D3(BJ)": 2.2}, "r²SCAN+rVV10": {"zero-point_energies_to_add_eV": {"before the top": 0.04, "top": -0.06, "products": -0.01}, "top's_imaginary_wavenumber_with_the_rest_of_the_film_held_per_cm": 300, "bare_film": {"M's_neighbours_Å": "Se 2.37, As 2.43", "X's_neighbours_Å": "Se 2.37, As 2.41", "angles_at_X_from_M_degrees": [90], "distances_Å": {"M–X": 2.37}, "Bader_charges": {"M": -0.18, "X": -0.18}, "gap_at_Γ_eV": {"r²SCAN+rVV10": 1.4, "PBE0-D3(BJ)": 2.58}}, "before the top": {"distances_Å": {"M–X": 2.34, "M–Y": 3.07, "Y–H": 0.96, "X–H": 3.11}, "Bader_charges": {"M": -0.2, "X": -0.15, "Y": -0.8, "H": 0.69}, "Y's_neighbours_Å": "H 0.96", "gap_at_Γ_eV": {"r²SCAN+rVV10": 1.34, "PBE0-D3(BJ)": 2.49}}, "top": {"distances_Å": {"M–X": 3.71, "M–Y": 2.1, "Y–H": 1.39, "X–H": 1.58}, "Bader_charges": {"M": 0.13, "X": -0.34, "Y": -0.68, "H": 0.27}, "other_bonds_changed": {"made": {"Se(M)–Se": 1}}, "gap_at_Γ_eV": {"r²SCAN+rVV10": 1.3, "PBE0-D3(BJ)": 2.45}}, "products": {"distances_Å": {"M–X": 3.59, "M–Y": 1.86, "Y–H": 2.4, "X–H": 1.49}, "Bader_charges": {"M": 0.31, "X": -0.11, "Y": -0.65, "H": 0.0}, "Y's_neighbours_Å": "Se 1.86", "gap_at_Γ_eV": {"r²SCAN+rVV10": 1.4, "PBE0-D3(BJ)": 2.55}}, "atoms_about_M_at_the_top_Å": "Se(M) 0.00 0.00 0.00; F(Y) -1.15 -1.22 1.27; As -0.94 1.91 1.28; Se 0.47 1.49 -2.00; H(H) -0.33 -1.21 2.39; Se(X) 0.97 -1.54 3.23; As 0.63 -3.65 2.17", "rates": {"25 °C": {"log10_prefactor_per_s": 13.7, "log10_rate_once_there_per_s": -19.4, "log10_rate_at_1_bar_per_s": -21.0, "its_range_over_the_methods": [-26.4, -16.6], "free_energy_of_reaction_eV": 1.74}, "400 °C": {"log10_prefactor_per_s": 12.7, "log10_rate_once_there_per_s": -1.9, "log10_rate_at_1_bar_per_s": -6.3, "its_range_over_the_methods": [-8.7, -4.3], "free_energy_of_reaction_eV": 2.26}, "900 °C": {"log10_prefactor_per_s": 12.4, "log10_rate_once_there_per_s": 4.0, "log10_rate_at_1_bar_per_s": -1.1, "its_range_over_the_methods": [-2.5, 0.0], "free_energy_of_reaction_eV": 2.91}}}}], "run_times": ["r²SCAN+rVV10 relaxation of the film alone, in VASP, 5 runs (105 atoms): 511 to 1,523 s each on 16 vCPUs (AMD EPYC, Intel Xeon).", "a search for the reaction's paths with the learned potential PET-MAD and D3(BJ), 5 runs (107 atoms): 1,287 to 5,506 s each on 8 vCPUs (AMD EPYC).", "r²SCAN+rVV10 search for the saddle and its two sides, in VASP, with the learned potential PET-MAD choosing the steps, 4 runs (107 atoms): 5,849 to 13,666 s each on 16 vCPUs (AMD EPYC, Intel Xeon).", "r²SCAN+rVV10 relaxation of the products, in VASP, with the learned potential PET-MAD choosing the steps, 4 runs (107 atoms): 719 to 928 s each on 16 vCPUs (AMD EPYC).", "single points in r²SCAN+rVV10, then rev-vdW-DF2, then r²SCAN, then PBE0-D3(BJ), in VASP, 17 runs (2 to 107 atoms): 238 to 9,879 s each on 16 vCPUs (AMD EPYC, Intel Xeon).", "r²SCAN+rVV10 vibrations of the reacting atoms, by finite differences, in VASP, 16 runs (105 to 107 atoms): 1,289 to 3,913 s each on 16 vCPUs (AMD EPYC, Intel Xeon).", "r²SCAN+rVV10 single points with no spin, opposed spins and as a triplet, in VASP, 8 runs (107 atoms): 845 to 1,753 s each on 16 vCPUs (AMD EPYC, Intel Xeon).", "r²SCAN+rVV10 relaxation of the film once the gas is taken out, in VASP, with the learned potential PET-MAD choosing the steps, 4 runs (105 atoms): 616 to 1,430 s each on 16 vCPUs (AMD EPYC).", "r²SCAN+rVV10 relaxation and vibrations of the free gas, in VASP (2 atoms): 341 s on 16 vCPUs (Intel Xeon)."]}